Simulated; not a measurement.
{"formula": "In4GaSn5", "space_group": "Cmmm", "property": "plasma frequency and Fermi velocity", "method": {"name": "r²SCAN", "program": "The DFT code and BoltzTraP2 26.3.1", "known_error": "In our tests on 28 metals, its plasma frequencies missed the measured ones by 13% in the median and were mostly too high, most of all in the magnets Fe and FeSn, at 1.7 and 2.6 times the measured."}, "notes": ["BoltzTraP2 interpolated the bands from 7415 irreducible k-points. The sums over the Fermi surface are at 300 K, without spin–orbit coupling. The plasma frequency is Drude's, unscreened. All electrons are taken to have one mean free path λ, which isn't calculated. Correlations that make electrons heavier are left out.", "The remaining notes are on the crystal's structure and ground state.", "r²SCAN puts grey tin, the reference for Sn, about 0.1 eV per atom too far below white tin, the metal (against the real difference in Mehl et al., arXiv:2010.07168). So a metal's formation energy can be about 0.1 eV too high for each Sn atom, as our fit to measured intermetallics also finds, with a wide scatter. That changes its energy above the hull only where elemental Sn is a competing phase."], "structure": {"cell": {"a": 4.835, "b": 4.939, "c": 21.788}, "sites": [["In", "4k", 0, 0, 0.1918], ["In", "4k", 0, 0, 0.3968], ["Ga", "2a", 0, 0, 0], ["Sn", "2c", 0.5, 0, 0.5], ["Sn", "4l", 0, 0.5, 0.0855], ["Sn", "4l", 0, 0.5, 0.2945]], "relaxed_in": "r²SCAN", "starting_structure": "a calculated one from the Alexandria database"}, "values": {"plasma_frequency_eV": 8.8, "rms_fermi_velocity_1e5_m_per_s": 12.7, "resistivity_times_mean_free_path_1e-16_ohm_m2": 8.44, "lowest_plasma_frequency_eV": 7.79, "highest_plasma_frequency_eV": 9.31, "resistivity_times_mean_free_path_along_best_axis_1e-16_ohm_m2": 7.6, "resistivity_times_mean_free_path_along_worst_axis_1e-16_ohm_m2": 10.8}, "ground_state": {"method": "r²SCAN", "program": "dft", "energy_above_hull_meV_per_atom": 135, "magnetic_order": "none"}, "notes_on_the_results": {"notes": ["The plasma frequency is 9.31 eV along a, 9.23 along b and 7.79 along c, with a root mean square of 8.80. On their own k-mesh, these sums have 0.48 states per eV and atom at the Fermi level.", "The resistivity times λ is 7.60 × 10⁻¹⁶ Ω m² along a, 7.65 along b and 10.8 along c, with a harmonic mean of 8.44."]}, "run_times": {"this_property": ["r²SCAN single point with band energies, 16 runs (10 atoms, 196 k-points): from 13 s (bands at 89 k-points) to 53 s (bands at 1,483 k-points) on 16 vCPUs (AMD EPYC), summing to 9.3 min.", "BoltzTraP2, band interpolation and Boltzmann transport, 5 runs (10 atoms, 15 bands): from 19 s (400 irreducible k-points) to 64 s (2,663 irreducible k-points) on 4 vCPUs (AMD EPYC), summing to 2.8 min.", "BoltzTraP2, band interpolation and Boltzmann transport (10 atoms, 15 bands, 7,415 irreducible k-points): 3.5 min on 32 vCPUs (AMD EPYC).", "Together these used 4.5 vCPU-hours."]}}